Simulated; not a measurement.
{"subject": "Diffusion of one Ir adatom on Ni(111) under 3% of biaxial tension", "series": ["Adatoms on Ni(111) under 3% of biaxial tension, in which the adatom changes", "Ir adatoms on Ni(111), under strain, in which the biaxial strain changes"], "substrate": "The cell has Ni₆₄ and one adatom, in 10.35 × 10.35 Å at 60°, and is 22.0 Å high. It was cut from the fcc crystal (a = 3.554 Å in RPBE), with close-packed rows along x, and its lowest 32 atoms are held. In RPBE the slab's moments of over 0.3 μB are all parallel. The clean slab was relaxed in each semilocal method, also from one random shake, which found nothing lower by over 0.02 eV. No other reconstruction was tried, whatever the real face does.", "method": {"RPBE": "Plane-wave PAW in the DFT code, with a cutoff of 420 eV (the middle of a smooth one), 3 × 3 k-points centred on Γ, Gaussian smearing of 0.15 eV extrapolated to zero, and a dipole correction. Spin is collinear, with a free moment. Each site and saddle is converged to 0.03 eV/Å on DFT's own forces, and each saddle's DFT curvature along its path is negative or nearly zero, unless a doubt says otherwise. Forces had an SCF tolerance of 1e-6 eV an atom, which is looser than the default. Each energy had the default, and the program's search for lower electronic states. In a magnetic slab that search keeps the order of the slab's moments.", "r²SCAN+rVV10": "Converged in the same way at its own lattice constant (-2.5%), with a cutoff of 570 eV. Its points began at RPBE's, and it had no search of its own for other sites or paths.", "search": "The learned potential PET-OMat-S v1.0.0, corrected to this case's 15 RPBE points, proposed the structures. From 6 unlike places it found 2 sites and traced 2 paths between sites, and 4 exchanges with one surface atom, of which DFT followed the lowest if it came within about 0.6 eV of the hops. Every energy here is DFT's, but which sites a saddle joins, and the stability of each point in other directions, rest on that corrected potential. An exchange that DFT didn't follow can still end far below the adatom's lowest site.", "left_out": "The energies have no zero-point or thermal part, and no spin–orbit coupling. The cell is neutral, and the surface has no defects but those named."}, "known_errors": ["No measurement on a strained, capped, alloyed or partly covered metal was compared. Against 87 measured barriers on flat faces, mostly of metals, r²SCAN+rVV10's median error is 26% (0.08 eV), more often too high than too low, which misses our mark of 20%. Between cases that share an adatom or a substrate and differ by over 0.1 eV, it has the right order in 169 of 186 pairs, with a mean error of 47% of the mean difference. The measurements have errors too, and those of different laboratories sometimes differ severalfold. On the 67 that all three have, the median errors are 25% in r²SCAN+rVV10, 26% in PBEsol and 19% in RPBE.", "Against 26 measured adsorption energies of metal atoms, nearly all on metals, r²SCAN+rVV10's median error is 26% (0.53 eV; always guessing the measured median gives 15%), and it binds too strongly in 21. That misses our mark of 10%.", "A harder search from other starts, begun on another potential, was made for 24 random cases of this sort. It changed none of 31 barriers by over 0.03 eV, and 2 more had a value in only one of the searches. Rearranged structures are only met by chance, and it met one over 0.1 eV below the usual search's lowest in 1 of those cases. In one its lowest site was 1.6 eV (20%) higher.", "In 15 random cases on flat metals, two more layers with a finer k-mesh and more vacuum changed barriers by a mean of 0.01 eV (2% of their mean size) and at most 0.03 eV, and adsorption energies by a mean of 0.04 eV (1% or less of their mean size) and at most 0.14 eV. In 1 case the larger cell gave no barrier. In one more the two cells' lowest sites were unlike structures, 2.8 eV apart.", "In 11 random cases on flat metals, a wider cell changed barriers by a mean of 0.01 eV (3% of their mean size) and at most 0.07 eV, and adsorption energies by a mean of 0.04 eV (1% of their mean size) and at most 0.11 eV. In one more the two cells' lowest sites were unlike structures, 1.1 eV apart."], "meanings": "An adsorption energy is from the clean slab and the free atom, and is negative where the atom binds. A barrier for hopping is the highest saddle on the lowest route that was found from the adatom's lowest site to a copy of it, less that site's energy. A structure counts as rearranged, and not as a site, if an atom of the slab has left its place, or if the adatom lies over 2 Å below where it would touch the slab from above (by covalent radii).", "energies_eV": {"barrier for hopping, in the easiest direction": {"RPBE": 0.092, "r²SCAN+rVV10": 0.091}, "adsorption energy": {"RPBE": -4.653, "r²SCAN+rVV10": -5.348}}, "rates_per_second": {"about": "At 25, 100, 250 and 400 °C, for crossing one copy of that saddle from the site that its barrier counts from, by transition-state theory with no tunnelling or recrossing. Every method takes RPBE's prefactors, which treat the adatom alone, on a held slab, as a quantum harmonic oscillator. The prefactors haven't been checked against measurements, and an error of 0.1 eV in a barrier changes a rate 49-fold at 25 °C and 5.6-fold at 400 °C.", "hopping, in the easiest direction": {"prefactor": "2.1e12, 2.1e12, 2.1e12, 2.1e12 (from vibrations of 2.5, 2.5 and 4.3 THz at the site, and 3.1 and 4.3 THz across the saddle)", "RPBE": "5.8e10, 1.2e11, 2.7e11, 4.3e11", "r²SCAN+rVV10": "6.1e10, 1.2e11, 2.8e11, 4.4e11"}}, "routes_in_RPBE": {"barrier for hopping, in the easiest direction": "Routes of this height span the whole plane. On the corrected potential one of them has 2 moves, of 1.5 and 1.5 Å, and advances by (-1.3, 2.2) Å."}, "sites_and_saddles_in_RPBE": {"lowest site": {"place": "an hcp hollow (above an atom of the second layer)", "nearest_neighbours_A": "3 Ni at 2.34", "height_over_the_clean_slab's_outermost_atom_A": 1.71, "most_displaced_atom_of_the_slab": "Ni, by 0.16 Å", "adatom's_Bader_charge_e": -0.35, "adatom's_Hirshfeld_moment_muB_along_the_top_layer's": 1.59, "change_in_the_work_function_eV": -0.19, "atoms_around_the_adatom_A": "Ir 0.00 0.00 0.00; Ni 1.42 0.82 -1.66; Ni -1.42 0.82 -1.66; Ni 0.00 -1.64 -1.66; Ni 2.60 -1.50 -1.69; Ni 0.00 3.00 -1.69; Ni -2.60 -1.50 -1.69; Ni 0.00 0.00 -3.67"}, "saddle of the hop": {"energy_over_the_lowest_site_eV": 0.092, "place": "0.3 Å from a bridge", "nearest_neighbours_A": "2 Ni at 2.31, 1 Ni at 2.49", "height_over_the_clean_slab's_outermost_atom_A": 1.72, "most_displaced_atom_of_the_slab": "Ni, by 0.22 Å", "adatom's_Bader_charge_e": -0.35, "adatom's_Hirshfeld_moment_muB_along_the_top_layer's": 1.53, "change_in_the_work_function_eV": -0.19, "adatom's_rough_share_of_the_motion_along_the_path": 0.75, "atoms_around_the_adatom_A": "Ir 0.00 0.00 0.00; Ni -1.52 -0.25 -1.72; Ni 1.52 -0.25 -1.72; Ni 0.00 1.93 -1.57; Ni 0.00 -2.36 -1.60; Ni -2.64 2.03 -1.71; Ni 2.64 2.03 -1.71; Ni 0.00 -0.97 -3.69; Ni 2.63 -2.50 -1.72; Ni -2.63 -2.50 -1.72; Ni -1.30 1.25 -3.70; Ni 1.30 1.25 -3.70"}, "other site 1": {"energy_over_the_lowest_site_eV": 0.034, "place": "an fcc hollow (above no atom of the second layer)", "nearest_neighbours_A": "3 Ni at 2.34", "height_over_the_clean_slab's_outermost_atom_A": 1.74, "most_displaced_atom_of_the_slab": "Ni, by 0.15 Å", "adatom's_Bader_charge_e": -0.34, "adatom's_Hirshfeld_moment_muB_along_the_top_layer's": 1.55, "change_in_the_work_function_eV": -0.19, "atoms_around_the_adatom_A": "Ir 0.00 0.00 0.00; Ni 1.41 -0.81 -1.67; Ni -1.41 -0.81 -1.67; Ni 0.00 1.63 -1.67; Ni 0.00 -3.01 -1.72; Ni -2.61 1.51 -1.72; Ni 2.61 1.51 -1.72; Ni 0.00 -1.48 -3.71; Ni -1.29 0.74 -3.71; Ni 1.29 0.74 -3.71"}}, "clean_surface": {"work_function_eV": {"RPBE": 4.76, "r²SCAN+rVV10": 4.82}, "top_layer's_d_band_centre_from_the_Fermi_level_eV": {"RPBE": {"Ni": -1.34}}, "largest_Hirshfeld_moment_of_an_atom_muB": {"RPBE": 0.72, "r²SCAN+rVV10": 0.87}}, "free_atom": {"moment_muB": {"RPBE": 3.0, "r²SCAN+rVV10": 3.0}}, "run_times": ["r²SCAN+rVV10 relaxation of a bulk metal in the DFT code (1 atoms): 9 s on 8 vCPUs (AMD EPYC).", "r²SCAN+rVV10 relaxation of a clean slab (64 atoms): 674 s on 16 vCPUs (AMD EPYC).", "RPBE relaxation of a bulk metal in the DFT code (1 atoms): 8 s on 8 vCPUs (AMD EPYC).", "RPBE relaxation of a clean slab, 2 runs (64 atoms): 36 to 296 s each on 16 vCPUs (AMD EPYC, AMD EPYC 9755).", "search for sites and paths on the learned potential PET-OMat-S v1.0.0 (65 atoms): 107 s on 8 vCPUs (Intel Xeon).", "RPBE single points that steer the search in the DFT code, 4 runs (65 atoms): 12 to 22 s each on one H100.", "search for sites and paths on the learned potential PET-OMat-S v1.0.0, corrected to the DFT points so far, 2 runs (65 atoms): 138 to 163 s each on 8 vCPUs (AMD EPYC).", "RPBE points that settle a minimum, and its search for lower states, in the DFT code, 2 runs (65 atoms): 27 to 29 s each on one H100.", "RPBE points that settle a saddle, and its search for lower states, in the DFT code (65 atoms): 34 s on one H100.", "RPBE single point of a clean slab, with the search for lower states, in the DFT code (64 atoms): 184 s on 16 vCPUs (AMD EPYC).", "RPBE states of a free atom in the DFT code (1 atoms): 49 s on 8 vCPUs (AMD EPYC).", "RPBE single points for the adatom's vibrations in the DFT code, 2 runs (65 atoms): 24 to 38 s each on one H100.", "r²SCAN+rVV10 single point of a clean slab, with the search for lower states, in the DFT code (64 atoms): 44 s on one H100.", "r²SCAN+rVV10 states of a free atom in the DFT code (1 atoms): 242 s on 8 vCPUs (AMD EPYC).", "r²SCAN+rVV10 points that settle a minimum, and its search for lower states, in the DFT code, 2 runs (65 atoms): 46 to 53 s each on one H100.", "r²SCAN+rVV10 points that settle a saddle, and its search for lower states, in the DFT code (65 atoms): 84 s on one H100."]}